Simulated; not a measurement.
{"formula": "CoFeO(PO4)", "space_group": "Pnma", "property": "surface energy and band edges", "of": {"face": "(0 0 1)", "termination": "2 O, with Fe at 0.36 Å beneath it as cut"}, "method": {"name": "r²SCAN+U (U = 2.3 eV on Co and 2.5 eV on Fe) on a slab, with HSE06 for the band edges that are marked so", "program": "dft", "known_error": "Magnets with a gap are untested, and on ten faces of other crystals ionisation energies were on average 0.8 eV too low in r²SCAN and 0.4 eV off in HSE06, and up to 1.7 and 1.1 too low. No slab in those tests had a U."}, "notes": ["The slab was started in the crystal's magnetic order, and no other was tried at the face.", "The moments are sizes, for each element's outermost atoms, however deep those lie. Each is within a sphere whose radius is about 0.4 of its atom's shortest bond, so a change in that bond at the face changes the value by that alone.", "The cut isn't flat, but goes round some atoms.", "In the slab's middle, the orbitals that have a U started from the crystal's own filling. Near its faces they went on from a thinner slab's, which had started from that too. The free atoms were slightly shaken. The outer ions' other fillings weren't searched, and one may lie lower.", "The slab is bare and stoichiometric. A learned potential (PET-OMat) chose its cut and starting positions, from which r²SCAN+U relaxed it, with its middle held. A reconstruction may have been missed.", "The remaining notes are on the crystal's structure and ground state.", "In our tests on oxides, the gap in r²SCAN with a U missed measured ones by 0.5 eV on average, and was about as often too wide as too narrow.", "r²SCAN+U can choose the wrong magnetic order, or give one to a crystal that really has none."], "caution": "Some of these results are doubtful; see the notes after them.", "values": {"surface_energy_J_per_m2": 0.79, "ionisation_energy_eV": 6.66, "electron_affinity_eV": 4.35, "ionisation_energy_hse06_eV": 7.18, "electron_affinity_hse06_eV": 3.99, "gap_at_face_eV": 2.32, "tensile_surface_stress_averaged_over_directions_N_per_m": 2.5, "outer_atoms_move_out_from_slab_middle_A": {"O": 0.06}, "moment_within_spheres_of_topmost_atoms_μB": {"Fe": 3.7, "Co": 2.54}, "their_moment_within_spheres_in_the_crystal_μB": {"Fe": 3.9, "Co": 2.6}}, "structure": {"cell": {"a": 7.251, "b": 6.474, "c": 7.474}, "sites": [["Co", "4a", 0, 0, 0], ["Fe", "4c", 0.1486, 0.25, 0.2879], ["P", "4c", 0.3751, 0.25, 0.8625], ["O", "4c", 0.0489, 0.25, 0.5248], ["O", "4c", 0.201, 0.25, 0.9821], ["O", "4c", 0.4002, 0.25, 0.3527], ["O", "8d", 0.1299, 0.5587, 0.2398]], "relaxed_in": "r²SCAN+U (U = 2.3 eV on Co and 2.5 eV on Fe)", "starting_structure": "a measured one from the Crystallography Open Database", "slab": {"atoms": 96, "thickness_A": 22.4, "surface_cell": {"a": 6.47, "b": 7.25, "gamma": 90.0}}}, "ground_state": {"method": "r²SCAN+U", "program": "dft", "energy_above_hull_meV_per_atom": 0, "magnetic_order": "antiferromagnetic"}, "notes_on_the_results": {"notes": ["In HSE06 the crystal and the slab may have their open shells in different states, so its band edges are less sure.", "The cut breaks 8.5 Co–O (2.06 Å) and 8.5 Fe–O (2.09 to 2.32 Å) bonds per nm², for the two new faces together."]}, "run_times": {"this_property": ["The learned potential PET-OMat, first guess at the structure, which DFT may not use (32 atoms): 9 s on 4 vCPUs (AMD EPYC).", "The learned potential PET-OMat, screening and relaxations of candidate slabs, 4 runs: from 1.7 min (at most 96 atoms, 1 face) to 12 min (at most 200 atoms, 5 faces) on 16 vCPUs (AMD EPYC), summing to 25 min.", "r²SCAN+U relaxation in a fixed cell, 9 runs (spin-polarised): from 61 s (32 atoms, 36 k-points, 6 steps) to 7.8 min (64 atoms, 9 k-points, cell with vacuum, 9 steps) on 16 vCPUs, summing to 38 min.", "r²SCAN+U single point, 12 runs (spin-polarised): from 8 s (32 atoms, 36 k-points) to 3.1 min (96 atoms, 12 k-points, cell with vacuum) on 16 vCPUs, summing to 13 min.", "r²SCAN+U single point with band energies, 4 runs (spin-polarised): from 8 s (32 atoms, 36 k-points, bands at 1 k-point) to 8.0 min (96 atoms, 9 k-points, bands at 20 k-points, cell with vacuum) on 16 vCPUs, summing to 15 min.", "HSE06 single point with band energies (32 atoms, 36 k-points, bands at 5 k-points, spin-polarised): 2.0 min on 16 vCPUs (AMD EPYC).", "HSE06 single point, 3 runs (64 atoms, 4 k-points, spin-polarised, cell with vacuum): 2.7 to 3.9 h each on 16 vCPUs (Intel Xeon), summing to 9.8 h.", "HSE06 single point, with its SCF unconverged (64 atoms, 4 k-points, spin-polarised, cell with vacuum): 9.4 min on 16 vCPUs (AMD EPYC).", "Together these used 184 vCPU-hours.", "These runs were for 3 cuts of its faces together."]}}